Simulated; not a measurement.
{"formula": "YCo3B2", "space_group": "P6/mmm", "property": "relaxed structure and ground state", "method": {"name": "PBE+D3", "program": "dft", "in_general": "The crystal is relaxed with density functional theory in a plane-wave PAW code, using PBE+D3, with spin. That is PBE, a GGA functional, with the D3(BJ) correction for dispersion forces. DFT starts from a learned potential's guess (PET-MAD or PET-OMat) where that lies near the starting structure, and from the starting structure too where the guess goes far. A few collinear magnetic orders are tried wherever a moment survives, and the relaxation keeps the starting symmetry unless such an order lowers it. All this is at 0 K, for perfectly ordered crystals, without zero-point energy, spin–orbit coupling or a Hubbard U."}, "structure": {"cell": {"a": 4.963, "c": 2.977}, "sites": [["Y", "1a", 0, 0, 0], ["Co", "3g", 0.5, 0, 0.5], ["B", "2c", "1/3", "2/3", 0]], "relaxed_in": "PBE+D3", "starting_structure": "a measured one from the Crystallography Open Database", "before_relaxation": {"space_group": "P6/mmm", "cell": {"a": 5.051, "c": 3.035}, "sites": [["Y", "1a", 0, 0, 0], ["Co", "3g", 0.5, 0, 0.5], ["B", "2c", "1/3", "2/3", 0]]}}, "values": {"volume_Å3_per_atom": 10.59, "density_g_per_cm3": 7.51, "formation_energy_eV_per_atom": -0.543, "band_gap_eV": 0.0, "magnetic_order": "none"}, "measured": ["Measured at an unlisted temperature: a = 5.051 Å and c = 3.035 Å (Ido et al., Journal of Applied Physics, 1994; COD 1510628). The relaxed volume is 5.3% smaller."], "notes_on_the_results": {"notes": ["Relaxed YCo₃B₂: space group P6/mmm, 6 atoms in the primitive cell, 10.59 Å³ per atom, 7.51 g/cm³", "Neighbours: Y has 6 B at 2.87 Å, 12 Co at 2.89 Å and 2 Y at 2.98 Å. Co has 4 B at 2.07 Å, 4 Co at 2.48 Å and 4 Y at 2.89 Å. B has 6 Co at 2.07 Å and 3 Y at 2.87 Å [BCo₆Y₃ tricapped trigonal prism].", "Formation energy: −0.543 eV per atom, from hcp Y (space group P6_3/mmc), ferromagnetic hcp Co (space group P6_3/mmc) and α-rhombohedral B (space group R-3m).", "Magnetism: no moments. No lower state came from starting with parallel or opposed spins.", "Band gap (PBE+D3): none, so it is a metal. The density of states at the Fermi level, averaged over about 0.1 eV, is 0.51 per eV per atom."]}, "run_times": {"this_calculation": ["PBE+D3 single point, 12 runs: from 4 s (6 atoms, 588 k-points, light settings) to 25 s (12 atoms, 288 k-points, spin-polarised, light settings) on 4 vCPUs, summing to 1.9 min.", "PBE+D3 relaxation, 2 runs (6 atoms): 7 s (768 k-points, 6 steps) and 8 s (1,700 k-points, 4 steps) on 4 vCPUs (AMD EPYC).", "PBE+D3 single point with band energies (6 atoms, 832 k-points, bands at 272 k-points): 6 s on 4 vCPUs (AMD EPYC).", "s-dftd3, D3 dispersion energies at several volumes (6 atoms): 1 s on 4 vCPUs (Intel Xeon).", "Together these used 9.0 vCPU-minutes."]}}